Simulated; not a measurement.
{"formula": "Ba3SrIr", "space_group": "Cc", "property": "magnetic ground state among collinear orders", "method": {"name": "r²SCAN+rVV10", "program": "dft", "known_error": "On metals with no moment on V to Ni or in an f shell in our tests, it told rightly whether a magnet has a net moment or is an antiferromagnet in 4 of 7, gave moments to 7 of 18 that have no magnetic order, and made weak magnets' moments several times too large. Its competing phases and elements may have used any of our builds. Put on one zero, their energies agreed within 0.13 meV per atom in nine of ten, but about one magnetic run in fifty ended in another state."}, "notes": ["The values with spin–orbit coupling rest on a further run, with no atom moved and the spins started along c. All the others leave it out.", "The polarisation is averaged over about 0.1 eV."], "caution": "Some of these results are doubtful; see the notes after them.", "structure": {"cell": {"a": 8.76, "b": 17.565, "c": 7.759, "beta": 124.01}, "sites": [["Ba", "4a", 0, 0.0662, 0], ["Ba", "4a", 0.004, 0.1952, 0.5302], ["Ba", "4a", 0.4839, 0.1904, 0.4692], ["Sr", "4a", 0.4808, 0.0657, 1.0001], ["Ir", "4a", 0.2349, 0.1801, 0.9989]], "relaxed_in": "r²SCAN+rVV10", "starting_structure": "a calculated one from the Alexandria database"}, "values": {"magnetic_order": "ferromagnetic", "kind_of_order_is_decided_in_this_method": false, "net_moment_μB_per_formula_unit": 0.25, "magnetisation_T": 0.012, "spin_polarisation_at_fermi_level_percent": 1, "with_spin_orbit": {"net_spin_moment_μB_per_formula_unit": 0.26}, "without_it_on_the_same_k_points": {"net_spin_moment_μB_per_formula_unit": 0.28}, "list_of_orders": [{"order": "parallel spins", "energy_meV_per_magnetic_atom": 0}, {"order": "no moments", "energy_meV_per_magnetic_atom": 15.3}]}, "ground_state": {"method": "r²SCAN+rVV10", "program": "dft", "energy_above_hull_meV_per_atom": 14}, "notes_on_the_results": {"notes": ["By their coarse meshes of k-points, the list's energies can be several meV off.", "The magnetic order is undecided, since no order with opposed spins was tried. The values are for parallel spins. The moment lies between the atoms. DFT often gives a metal weak moments that the real one lacks, so this one's may not be real.", "This is the lowest state found from two collinear starts. The list's distances and energies, per Ir, are from rougher runs with fewer k-points, on the structure relaxed from parallel spins. With the two compared states relaxed and with the full k-points, the best other state lies 15.3 meV per Ir higher. Most of the moment lies outside the spheres of the atoms that count as magnetic, so these energies aren't couplings between those atoms' spins."]}}